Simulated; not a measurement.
{"series": "Scattering at the faces of NiAl (CsCl type), with one adsorbed Ni in the cell", "what_changes": "the face", "about": "These values are gathered from the members' own records, and the series may have further members that aren't given here. A pair of members is compared in the methods that have both. The methods disagree on it if two put it in opposite orders, each by more than any stated margin, and it's otherwise too close to tell if one is within that margin. Signs are counted likewise. A percentage is null where the mean size is within the margin. Agreement between methods doesn't show that they're right.", "quantities": [{"quantity": "the defect's cross-section, in Å²", "methods_and_checks": ["Plane-wave PAW DFT in the DFT code gave the probabilities with which the face reflects each Bloch state at the Fermi level of a half-infinite crystal into each other one. Boltzmann's equation then gave what that costs a current along the face, with the crystal's own band velocities and one mean free path for all states. Nothing is fitted. Structures were relaxed in r²SCAN (with rVV10 under a sheet), in cells about 1 nm wide, but for steps and ordered layers. A learned potential first relaxed any defects and roughness, and annealed or melted any cover that was laid at random, which may have ordered. All methods share those structures. Faces and their endings were chosen by their geometry, and not by their energies. drift_lost is 0 for a face that keeps every electron's velocity along it, and 1 for a diffuse one, and it passes 1 where electrons are turned back. One minus it is the specularity that gives a thick film the same resistivity under Fuchs' boundary condition on this crystal's own Fermi surface. That isn't the one that the free-electron formula would fit, nor the share that keeps its wavevector. The added resistivity times the thickness is for one such face on a film that is much thicker than the mean free path, and doesn't depend on that path. Both are means over the current's directions in the face, unless one is named. A point defect's cross-section is the rise in drift_lost over the flat bare face's, times the area for each defect. The atoms are frozen. Left out are roughness on scales beyond the cell, any conduction by surface states or by a covering layer itself, collisions while an electron lingers at the face, and a thin film's own quantised bands. This method missed its lab check. The main method differed from 14 measured rises in resistivity of thin single-crystal films, of 6 elemental metals, by a factor of 1.8 on average (all too low), with a guessed roughness or cover and the other face diffuse. In the one magnet it was over fourfold too low. It differed from 12 measured effects of covering or roughening a face by a factor of 2.0 on average, and on differences between one metal's covers did hardly better than predicting none. Nearly all of those measurements are from one laboratory. No compound has a firm check. Earlier calculations of scattering at faces missed too. For adsorbates in eight small cells, a cutoff of 570 eV, a thicker slab and a denser self-consistent mesh each moved drift_lost by at most 1.5%, four times the summed k-points by at most 3% (but one bare face's by 7%), and a deeper and finer relaxation by at most 6%. Cells 1.5 times as wide moved it by at most 3% for four rough faces and by +13% for an oxidised one, and raised four lone adsorbates' cross-sections by 0 to 23%. A smearing of 0.2 eV can itself change a face's reflections. Quantum wave packets, in tight-binding models fitted to DFT, were run on wide unrelaxed films 4 to 10 nm thick, with a lifetime of 15 fs. Their rise over the bulk's resistivity was the following multiple of this model's for the same finite film: 1.07 to 1.4 for rough Cu(111) and Cu(100), 1.4 to 1.6 for rough Rh(111), 1.6 to 2.4 for rough Mo(100), 0.8 to 0.9 for flat Cu(111), 1.2 to 1.3 for flat Rh(111), and 1.6 to 1.9 for flat Mo(100). On flat Cu(100) they gave a rise of 2 to 4%, where this model gives under 0.5%."], "members": [{"member": "NiAl(100), ending in Al", "note": "It has one in each 131 Å².", "r²SCAN": 28.3, "PBEsol": 27.0, "LAK": 27.8}, {"member": "NiAl(110)", "note": "It has one in each 93 Å².", "r²SCAN": 16.6, "PBEsol": 14.9, "LAK": 16.1}], "agreement": {"margin": 1.5, "all methods": {"on_each_member's_sign": {"agree": 2, "disagree": 0}, "on_each_pair's_order": {"agree": 1, "disagree": 0}}, "PBEsol against r²SCAN": {"on_each_member's_sign": {"agree": 2, "disagree": 0}, "on_each_pair's_order": {"agree": 1, "disagree": 0}, "mean_difference": -1.5, "mean_absolute_difference_as_percent_of_the_mean_size": 6.7, "mean_absolute_difference_in_changes_between_members_as_percent_of_their_mean_size": 3.4}, "LAK against r²SCAN": {"on_each_member's_sign": {"agree": 2, "disagree": 0}, "on_each_pair's_order": {"agree": 1, "disagree": 0}, "mean_difference": -0.5, "mean_absolute_difference_as_percent_of_the_mean_size": 2.2, "mean_absolute_difference_in_changes_between_members_as_percent_of_their_mean_size": 0.0}}}, {"quantity": "the rise in resistivity times thickness for one defect on each nm², in µΩ cm nm", "methods_and_checks": ["Plane-wave PAW DFT in the DFT code gave the probabilities with which the face reflects each Bloch state at the Fermi level of a half-infinite crystal into each other one. Boltzmann's equation then gave what that costs a current along the face, with the crystal's own band velocities and one mean free path for all states. Nothing is fitted. Structures were relaxed in r²SCAN (with rVV10 under a sheet), in cells about 1 nm wide, but for steps and ordered layers. A learned potential first relaxed any defects and roughness, and annealed or melted any cover that was laid at random, which may have ordered. All methods share those structures. Faces and their endings were chosen by their geometry, and not by their energies. drift_lost is 0 for a face that keeps every electron's velocity along it, and 1 for a diffuse one, and it passes 1 where electrons are turned back. One minus it is the specularity that gives a thick film the same resistivity under Fuchs' boundary condition on this crystal's own Fermi surface. That isn't the one that the free-electron formula would fit, nor the share that keeps its wavevector. The added resistivity times the thickness is for one such face on a film that is much thicker than the mean free path, and doesn't depend on that path. Both are means over the current's directions in the face, unless one is named. A point defect's cross-section is the rise in drift_lost over the flat bare face's, times the area for each defect. The atoms are frozen. Left out are roughness on scales beyond the cell, any conduction by surface states or by a covering layer itself, collisions while an electron lingers at the face, and a thin film's own quantised bands. This method missed its lab check. The main method differed from 14 measured rises in resistivity of thin single-crystal films, of 6 elemental metals, by a factor of 1.8 on average (all too low), with a guessed roughness or cover and the other face diffuse. In the one magnet it was over fourfold too low. It differed from 12 measured effects of covering or roughening a face by a factor of 2.0 on average, and on differences between one metal's covers did hardly better than predicting none. Nearly all of those measurements are from one laboratory. No compound has a firm check. Earlier calculations of scattering at faces missed too. For adsorbates in eight small cells, a cutoff of 570 eV, a thicker slab and a denser self-consistent mesh each moved drift_lost by at most 1.5%, four times the summed k-points by at most 3% (but one bare face's by 7%), and a deeper and finer relaxation by at most 6%. Cells 1.5 times as wide moved it by at most 3% for four rough faces and by +13% for an oxidised one, and raised four lone adsorbates' cross-sections by 0 to 23%. A smearing of 0.2 eV can itself change a face's reflections. Quantum wave packets, in tight-binding models fitted to DFT, were run on wide unrelaxed films 4 to 10 nm thick, with a lifetime of 15 fs. Their rise over the bulk's resistivity was the following multiple of this model's for the same finite film: 1.07 to 1.4 for rough Cu(111) and Cu(100), 1.4 to 1.6 for rough Rh(111), 1.6 to 2.4 for rough Mo(100), 0.8 to 0.9 for flat Cu(111), 1.2 to 1.3 for flat Rh(111), and 1.6 to 1.9 for flat Mo(100). On flat Cu(100) they gave a rise of 2 to 4%, where this model gives under 0.5%."], "members": [{"member": "NiAl(100), ending in Al", "note": "It has one in each 131 Å².", "r²SCAN": 3.21, "PBEsol": 3.1, "LAK": 3.14}, {"member": "NiAl(110)", "note": "It has one in each 93 Å².", "r²SCAN": 2.3, "PBEsol": 2.05, "LAK": 2.25}], "agreement": {"margin": 0.2, "all methods": {"on_each_member's_sign": {"agree": 2, "disagree": 0}, "on_each_pair's_order": {"agree": 1, "disagree": 0}}, "PBEsol against r²SCAN": {"on_each_member's_sign": {"agree": 2, "disagree": 0}, "on_each_pair's_order": {"agree": 1, "disagree": 0}, "mean_difference": -0.18, "mean_absolute_difference_as_percent_of_the_mean_size": 6.5, "mean_absolute_difference_in_changes_between_members_as_percent_of_their_mean_size": 15.4}, "LAK against r²SCAN": {"on_each_member's_sign": {"agree": 2, "disagree": 0}, "on_each_pair's_order": {"agree": 1, "disagree": 0}, "mean_difference": -0.06, "mean_absolute_difference_as_percent_of_the_mean_size": 2.2, "mean_absolute_difference_in_changes_between_members_as_percent_of_their_mean_size": 2.2}}}]}